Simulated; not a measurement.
{"formula": "RbK2PrV2O8", "space_group": "P-3m1", "property": "refractive index and optical absorption", "method": {"name": "r²SCAN by independent particles, moved to HSE06's gap, without excitons, local fields, phonons or spin–orbit coupling", "program": "our DFT code", "known_error": "We have no test with 4f electrons held in the core, and in our tests on 54 other crystals with direct gaps over 1.2 eV, it missed the refractive index measured below the gap by 3% on average."}, "notes": ["The 4f electrons of Pr are held in the core, so every transition from or to them is missing, and the real crystal can absorb light below these onsets.", "The onsets share the error of HSE06's gap. In our tests on 35 oxides of early transition metals to which it gave over 4 eV, HSE06's gap was always wider than the measured one, mostly an edge of absorption, by 1.0 eV on average.", "The remaining notes are on the crystal's structure and ground state.", "Pr is calculated as trivalent, with its 4f electrons held in the core, so their moment and levels are left out. Its PAW file is pslibrary's, regenerated with an added f projector that was set by agreement with VASP.", "Pr's filled 4f level can really lie above the anions' bands, and narrow the gap greatly.", "The gap in r²SCAN is usually too narrow, unless a real 4f level lies inside it."], "values": {"refractive_index_at_long_wavelengths": 1.81, "electronic_permittivity": 3.28, "refractive_index_at_589_nm": 1.85, "refractive_index_at_589_nm_by_polarisation": {"across c": 1.83, "along c": 1.9}, "birefringence_at_long_wavelengths": 0.065, "birefringence_at_589_nm": 0.069, "abbe_number": 29, "onset_of_direct_absorption_at_1_per_μm_eV": 5.06, "onset_above_band_gap_eV": 0.07, "onset_of_direct_absorption_at_10_per_μm_eV": 5.35, "direct_absorption_at_589_nm_per_μm": 0, "efficiency_of_an_ideal_solar_cell_0.5_μm_thick_by_direct_absorption_percent": 0.0}, "structure": {"cell": {"a": 6.075, "c": 7.752}, "sites": [["Rb", "1a", 0, 0, 0], ["K", "2d", "1/3", "2/3", 0.3073], ["Pr", "1b", 0, 0, 0.5], ["V", "2d", "1/3", "2/3", 0.7636], ["O", "2d", "1/3", "2/3", 0.9763], ["O", "6i", 0.1791, 0.8209, 0.6847]], "relaxed_in": "r²SCAN", "starting_structure": "a calculated one from the Materials Project"}, "ground_state": {"method": "r²SCAN", "program": "our DFT code", "energy_above_hull_meV_per_atom": 23, "magnetic_order_without_4f_moments": "none"}, "notes_on_the_results": {"notes": ["Every transition is moved up by 1.17 eV, which makes the least direct gap 5.06 eV, as in HSE06. The band gap in HSE06 is 4.98 eV, and without phonons nothing is absorbed between the two.", "The transition across r²SCAN's least direct gap, at Γ, is weak: its Kane energy 2|p|²/m is 0.62 eV, as a mean over polarisations (0.37 across c and 1.1 along c). Several states lie at each end, and the Kane energy is summed over those at one end. The first transition at that point whose mean Kane energy is 1 eV or more lies 0.29 eV higher.", "The polarisations' onsets lie close together: their spread, from where one reaches 1 per μm to where all do, is 0.01 eV.", "Up to 12 eV, the mean ε₂, smoothed by 0.1 eV, has peaks of 3.7 at 5.8 eV, 4.1 at 7.1 eV, 4.8 at 8.3 eV and 2.7 at 10.2 eV."]}, "run_times": {"this_property": ["Our DFT code, HSE06 single point with band energies (14 atoms, 18 k-points, bands at 2 k-points): 36 s on 16 vCPUs (Intel Xeon).", "Our DFT code, r²SCAN single point with independent-particle optics (14 atoms, 100 k-points, 121 bands, k·p interpolation between the k-points): 39 s on 4 vCPUs (Intel Xeon).", "Our DFT code, r²SCAN single point with independent-particle optics (14 atoms, 100 k-points, 1 k-point for the optics, 43 empty bands): 23 s on 4 vCPUs (Intel Xeon).", "Together these used 14 vCPU-minutes."]}}